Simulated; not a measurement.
{"subject": "2H-MoSe₂ with O on 6.25% of the Se sites (2.0×10²¹ cm⁻³)", "series": ["Dopants on 6.25% of the Se sites of 2H-MoSe₂ (2.0×10²¹ cm⁻³)", "O on Se in 2H-MoSe₂"], "host": {"name": "2H-MoSe₂", "space_group": "P6_3/mmc", "conventional_vectors_ang": {"a": [3.305, 0.0, 0.0], "b": [-1.653, 2.863, 0.0], "c": [0.0, 0.0, 13.093]}, "about": "Its lattice was relaxed beforehand in our DFT code, with r²SCAN+rVV10. It's the bulk layered crystal, and not a monolayer. Where the cell has several layers, only one holds a dopant.", "conduction_edge_at": "0.54 of the way from Γ to K", "valence_edge_at": "Γ"}, "cell": {"about": "One neutral dopant in a periodic cell with the undoped lattice, so the dopants form an ordered array, all of them substitutional, with no pairs, clusters or compensating defects. It doesn't show whether so much can be dissolved, or how much of it would be active in a real sample. In particular, one neutral dopant can't form a negative DX centre by taking another's electron.", "formula": "Mo8Se15O", "nearest_dopants_apart_ang": 6.6, "vectors_ang": [[3.305, -5.725, 0.0], [-6.611, 0.0, 0.0], [0.0, 0.0, -13.093]]}, "structure": {"method": "r²SCAN+rVV10 in VASP 6.6.1 (our patched build), on a k-mesh of 4×4×4, shifted off Γ, with our own optimiser. PBEsol first relaxed 6 starts with no symmetry in a cell of 72 atoms: the dopant on its site, with its neighbours moved out or in, with a bond broken in either of two ways, and shaken. r²SCAN+rVV10 then relaxed the lowest few there, each with the symmetry that it nearly had, and the best once more with no symmetry and a bond stretched. The lowest, and up to three others that might be lower at this concentration, were then relaxed in this cell. A form with less symmetry is taken only if it's lower by about 0.03 eV. In r²SCAN+rVV10, a dopant whose valence differs from the replaced atom's began with a moment, and unless one is given lost it, or was lower without it. A hybrid's own relaxation, which wasn't run, might trap a carrier that this leaves free.", "site": "Se site, beside 3 Mo", "point_group": "3m", "keeps_the_site's_symmetry": true, "dopant's_move_ang": 0.61, "bonds_ang": ["Mo 2.083", "Mo 2.083", "Mo 2.083"], "the_replaced_atom's_bonds_ang": ["Mo 2.530", "Mo 2.530", "Mo 2.530"], "atoms_near_the_dopant_ang": ["O 0.000 0.000 0.000", "Mo 1.566 -0.904 1.035", "Mo -1.566 -0.904 1.035", "Mo 0.000 1.809 1.035", "Se 0.000 0.000 2.820"]}, "lattice_strain": {"method": "r²SCAN+rVV10 in VASP 6.6.1 (our patched build): the doped cell's stress, less the undoped cell's and corrected for the plane waves' cutoff and the forces left on its atoms, over the host's stiffness. This is the strain that would free the cell, to first order, averaged over the dopant's orientations. It includes the free carriers' own effect. The bands below are at the undoped lattice, and the gap's further change is the undoped host's under this strain, in r²SCAN+rVV10.", "known_error": "Against measured lattices, for 17 dopants in Si, Ge, diamond, GaAs, GaSb and two oxides, the median error in the strain over the dopants' density was 0.25 Å³, or 9%, with every sign right, which passed our check. In those oxides, Nb's in SrTiO₃ was 1% too large, and Sn's in In₂O₃ 37% too small. It has no layered host.", "mean_linear_strain_percent": -0.666, "by_axis_percent": {"across c": -1.136, "along c": 0.274}, "linear_strain_over_the_dopants'_density_ang3": -3.3, "gap's_further_change_eV": 0.033}, "bands": {"method": "Each method is a self-consistent run in VASP 6.6.1 (our patched build) on the structure above, with a Gaussian smearing of 0.08 eV and no spin–orbit coupling. Our own script unfolds its orbitals by projecting them on the host's Bloch states. A doped cell's band edge is where most of the weight of the host's edge state has gone, so the dopant's own states may lie in the gap beyond it. Where the dopant splits degenerate states, an edge or valley is the mean of those that fold onto one k-point of the cell. Changes are from the same cell with no dopant, and an edge's own shift is against the mean potential at the cores of the host's atoms beyond the dopant's neighbours. A share on an atom is that of the weight within all the atoms' spheres. Carriers count as free where over half of their orbital (or 35%, if that gives a whole number of them) lies on the host's few states nearest the edge, or nearly all on its nearest dozen, and the edge itself holds some. Two filled orbitals that share one such state evenly count as one. The plane waves reach 430 eV, with the PAW files Mo_sv, O_GW and Se_GW. The array folds host states near the conduction edge onto each other, and the dopant's self-consistent potential mixes them. The scattering potential is the root-mean-square matrix element between those that first become nearly level, about 0.03 eV from the edge and 1.10 Å⁻¹ apart, times the cell's volume. Where a second band is nearly level at the same wavevector, the mean includes the element with it too, which may be zero by symmetry. In the Born approximation the rate of scattering between them goes as its square. It isn't a mobility, and says nothing of scattering between other states. It's left out where the dopant mixes them strongly with further levels.", "known_error": "For 11 isovalent dopants in tetrahedral hosts and In₂O₃, HSE06's change of gap, with the lattice free, always had the measured sign, and a median error of 0.02 eV, or 18% (15 to 34% in the meta-GGAs). It missed our check on the differences between one host's dopants. In our tests on F in ZnO and Al in Si, a cutoff of 620 eV with finer grids moved the meta-GGAs' change of gap, Fermi level and mass by at most 1%. For Al in 54 atoms of Si, a finer k-mesh moved HSE06's by 3%, 1% and under 1%. The array's shape matters. For 147 dopants in two shapes of cell, scaled to one concentration, r²SCAN's change of gap differed by a median of 0.012 eV (28% of it), and for one in ten by over 0.04 eV, or more than its own size.", "HSE06, a screened hybrid": {"k_mesh": "3×3×3, through Γ", "spin": "It was run without spin.", "outcome": "It gives no free carriers.", "undoped_gap_eV": 1.387, "gap_change_eV": -0.029, "conduction_edge": {"shift_eV": 0.124, "weight_kept_percent": 87, "on_the_dopant_percent": 1.1, "split_between": [{"shift_eV": 0.07, "weight_percent": 58}, {"shift_eV": 0.144, "weight_percent": 12}, {"shift_eV": 0.288, "weight_percent": 18}]}, "valence_edge": {"shift_eV": 0.153, "weight_kept_percent": 84, "on_the_dopant_percent": 7.4, "split_between": [{"shift_eV": -0.696, "weight_percent": 9}, {"shift_eV": 0.153, "weight_percent": 84}]}, "gap_between_the_cell's_filled_and_empty_bands_at_the_k_points_run_eV": 1.002, "next_valleys": [{"band": "conduction", "at": "0.25 of the way from K to H", "from_the_edge_when_undoped_eV": 0.172, "change_eV": -0.285}, {"band": "valence", "at": "K", "from_the_edge_when_undoped_eV": 0.274, "change_eV": 0.194}], "conduction_band_at_the_level_that_one_electron_for_each_dopant_would_reach": {"slope_over_the_undoped_band's": 0.85, "at_each_pair_of_k_points": [1.3, 0.74, 0.79, 0.76], "with_only_the_seven_nearest_put_down_to_the_array": 0.83, "with_the_array's_own_slowing": 0.8, "weight_kept_percent": 86, "on_the_dopant_percent": 1.0, "mostly_in_its_shell": "p", "on_the_replaced_atom_when_undoped_percent": 1.1}, "scattering_potential_for_electrons_eV_ang3": 30.0, "notes": ["The cell's own gap is narrower than that between these edges, since other states lie between them."]}, "r²SCAN, a meta-GGA": {"k_mesh": "6×6×6, shifted off Γ", "spin": "It was run without spin.", "outcome": "It gives no free carriers.", "undoped_gap_eV": 0.998, "gap_change_eV": -0.054, "conduction_edge": {"shift_eV": 0.113, "weight_kept_percent": 85, "on_the_dopant_percent": 1.2, "split_between": [{"shift_eV": 0.063, "weight_percent": 55}, {"shift_eV": 0.129, "weight_percent": 12}, {"shift_eV": 0.26, "weight_percent": 18}]}, "valence_edge": {"shift_eV": 0.167, "weight_kept_percent": 82, "on_the_dopant_percent": 8.4, "split_between": [{"shift_eV": -0.627, "weight_percent": 11}, {"shift_eV": 0.167, "weight_percent": 82}]}, "gap_between_the_cell's_filled_and_empty_bands_at_the_k_points_run_eV": 0.645, "next_valleys": [{"band": "conduction", "at": "0.25 of the way from K to H", "from_the_edge_when_undoped_eV": 0.179, "change_eV": -0.256}, {"band": "valence", "at": "K", "from_the_edge_when_undoped_eV": 0.322, "change_eV": 0.203}], "conduction_band_at_the_level_that_one_electron_for_each_dopant_would_reach": {"slope_over_the_undoped_band's": 0.84, "at_each_pair_of_k_points": [1.28, 0.74, 0.79, 0.76], "with_only_the_seven_nearest_put_down_to_the_array": 0.82, "with_the_array's_own_slowing": 0.78, "weight_kept_percent": 84, "on_the_dopant_percent": 1.2, "mostly_in_its_shell": "p", "on_the_replaced_atom_when_undoped_percent": 1.0}, "scattering_potential_for_electrons_eV_ang3": 27.0, "notes": ["The cell's own gap is narrower than that between these edges, since other states lie between them."]}, "TASK, a meta-GGA made for band gaps": {"k_mesh": "6×6×6, shifted off Γ", "spin": "It was run without spin.", "outcome": "It gives no free carriers.", "undoped_gap_eV": 1.223, "gap_change_eV": -0.072, "conduction_edge": {"shift_eV": 0.102, "weight_kept_percent": 86, "on_the_dopant_percent": 1.1, "split_between": [{"shift_eV": 0.057, "weight_percent": 68}, {"shift_eV": 0.261, "weight_percent": 19}]}, "valence_edge": {"shift_eV": 0.175, "weight_kept_percent": 81, "on_the_dopant_percent": 8.5, "split_between": [{"shift_eV": -0.585, "weight_percent": 12}, {"shift_eV": 0.175, "weight_percent": 81}]}, "gap_between_the_cell's_filled_and_empty_bands_at_the_k_points_run_eV": 0.719, "next_valleys": [{"band": "conduction", "at": "0.25 of the way from K to H", "from_the_edge_when_undoped_eV": 0.033, "change_eV": -0.249}, {"band": "valence", "at": "K", "from_the_edge_when_undoped_eV": 0.329, "change_eV": 0.21}], "conduction_band_at_the_level_that_one_electron_for_each_dopant_would_reach": {"slope_over_the_undoped_band's": 0.73, "at_each_pair_of_k_points": [1.21, 0.58, 0.69, 0.64], "with_only_the_seven_nearest_put_down_to_the_array": 0.69, "with_the_array's_own_slowing": 0.66, "weight_kept_percent": 81, "on_the_dopant_percent": 1.6, "mostly_in_its_shell": "p", "on_the_replaced_atom_when_undoped_percent": 1.1}, "notes": ["The cell's own gap is narrower than that between these edges, since other states lie between them."]}, "LAK, a meta-GGA made for gaps and bonding": {"k_mesh": "6×6×6, shifted off Γ", "spin": "It was run without spin.", "outcome": "It gives no free carriers.", "undoped_gap_eV": 1.063, "gap_change_eV": -0.062, "conduction_edge": {"shift_eV": 0.102, "weight_kept_percent": 85, "on_the_dopant_percent": 1.1, "split_between": [{"shift_eV": 0.064, "weight_percent": 61}, {"shift_eV": 0.122, "weight_percent": 9}, {"shift_eV": 0.242, "weight_percent": 17}]}, "valence_edge": {"shift_eV": 0.164, "weight_kept_percent": 83, "on_the_dopant_percent": 8.2, "split_between": [{"shift_eV": -0.632, "weight_percent": 11}, {"shift_eV": 0.164, "weight_percent": 83}]}, "gap_between_the_cell's_filled_and_empty_bands_at_the_k_points_run_eV": 0.701, "next_valleys": [{"band": "conduction", "at": "0.25 of the way from K to H", "from_the_edge_when_undoped_eV": 0.172, "change_eV": -0.25}, {"band": "valence", "at": "K", "from_the_edge_when_undoped_eV": 0.313, "change_eV": 0.199}], "conduction_band_at_the_level_that_one_electron_for_each_dopant_would_reach": {"slope_over_the_undoped_band's": 0.82, "at_each_pair_of_k_points": [1.31, 0.7, 0.76, 0.73], "with_only_the_seven_nearest_put_down_to_the_array": 0.8, "with_the_array's_own_slowing": 0.77, "weight_kept_percent": 85, "on_the_dopant_percent": 1.3, "mostly_in_its_shell": "p", "on_the_replaced_atom_when_undoped_percent": 1.0}, "scattering_potential_for_electrons_eV_ang3": 24.0, "notes": ["The cell's own gap is narrower than that between these edges, since other states lie between them."]}, "agreement": "The methods agree on the number of free carriers. At the undoped lattice the gap narrows in HSE06, r²SCAN, TASK and LAK."}, "repeat_in_a_second_code": {"method": "This case was drawn to be run in PBEsol in both VASP and Quantum ESPRESSO 7.5 (PseudoDojo's norm-conserving potentials, at 90 Ry), on the same structure and k-points. That tests the programs and potentials, and not the functional or our unfolding, since both take VASP's weights. Nor are these strains predictions, as the atoms aren't at rest in PBEsol.", "gap_change_eV": {"VASP": -0.045, "Quantum ESPRESSO": -0.045, "difference_percent": 0}, "conduction_band's_slope_over_the_undoped_one's": {"VASP": 0.91, "Quantum ESPRESSO": 0.913, "difference_percent": 0}, "linear_strain_over_the_dopants'_density_ang3": {"VASP": -2.61, "Quantum ESPRESSO": -2.53, "difference_percent": 3}}, "run_times": ["PBEsol bands of the doped cell in Quantum ESPRESSO (24 atoms): 704 s on 32 vCPUs (Intel Xeon).", "PBEsol bands of the undoped cell in Quantum ESPRESSO (24 atoms): 301 s on 32 vCPUs (Intel Xeon)."]}